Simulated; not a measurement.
{"formula": "K2Sc(CO3)(PO4)", "space_group": "P2_1/m", "property": "Bader charges", "method": {"name": "r²SCAN, with Bader's analysis of the density", "program": "our DFT code", "known_error": "In our tests on over 100 crystals, our DFT code's and VASP's mean charges of an element differed by 0.01 e in the median, and by about 0.3 e at most, in perchlorates, where our DFT code's match a calculation with all the electrons."}, "notes": ["Sites are numbered by element in the order of the structure's list, and are given only where an element's atoms differ by 0.05 e or more.", "A Bader charge is not an oxidation state: in a salt it's usually smaller, and in an alloy it also counts how the atoms share the space.", "Our own script averages the atoms' charges, and gives any maximum of the density on a bond between two like atoms of a non-metal or metalloid to those atoms.", "The remaining notes are on the crystal's structure and ground state.", "The gap in r²SCAN is typically 20 to 30% too narrow, by our tests."], "structure": {"cell": {"a": 5.623, "b": 6.823, "c": 9.801, "beta": 89.16}, "sites": [["K", "4f", 0.253, 0.0217, 0.2277], ["Sc", "2e", 0.2141, 0.25, 0.6329], ["C", "2e", 0.2611, 0.25, 0.8929], ["P", "2e", 0.722, 0.25, 0.4359], ["O", "2e", 0.0538, 0.25, 0.8352], ["O", "2e", 0.2909, 0.25, 0.0181], ["O", "2e", 0.4389, 0.25, 0.8041], ["O", "2e", 0.4511, 0.25, 0.4704], ["O", "2e", 0.8638, 0.25, 0.5701], ["O", "4f", 0.2165, 0.5639, 0.6457]], "relaxed_in": "r²SCAN", "starting_structure": "a calculated one from the Materials Project"}, "values": {"mean_charges_e": {"K": 0.88, "Sc": 2.17, "C": 2.36, "P": 3.88, "O": -1.45}, "charges_of_unlike_sites_e": {"O1": -1.31, "O2": -1.33, "O3": -1.3, "O4": -1.55, "O5": -1.55, "O6": -1.56}, "mean_basin_volumes_Å3": {"K": 19.5, "Sc": 8.8, "C": 3.4, "P": 2.9, "O": 16.9}}, "ground_state": {"method": "r²SCAN", "program": "our DFT code", "energy_above_hull_meV_per_atom": 35, "magnetic_order": "none"}, "notes_on_the_results": {"notes": ["The basins leave out 8% of the cell, where the density is under 0.001 electrons per bohr³."]}, "run_times": {"this_property": ["Our DFT code, r²SCAN single point with Bader charges (24 atoms, 96 k-points): 23 s on 16 vCPUs (Intel Xeon)."]}}